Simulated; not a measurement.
{"formula": "Cs2CdP2O7", "space_group": "Pnma", "property": "electric field gradients and quadrupole couplings", "method": {"name": "r²SCAN", "program": "dft", "known_error": "In our tests on 74 crystals, 83 quadrupole couplings of various elements lay typically 10% from the measured ones, and within 25% four times in five, though small ones can be far off."}, "notes": ["The gradients are for atoms at rest. Vzz is the tensor's principal value of largest size. A coupling is the size of eQVzz/h, for the isotope's tabulated quadrupole moment Q (Stone, IAEA, INDC(NDS)-0833, 2021). A site's number counts its element's sites in the structure's order.", "The remaining notes are on the crystal's structure and ground state.", "The gap in r²SCAN is typically 20 to 30% too narrow, by our tests."], "caution": "Some of these results are doubtful; see the notes after them.", "structure": {"cell": {"a": 16.369, "b": 5.532, "c": 10.029}, "sites": [["Cs", "4c", 0.0777, 0.25, 0.1468], ["Cs", "4c", 0.3926, 0.25, 0.0331], ["Cd", "4c", 0.3094, 0.25, 0.3911], ["P", "4c", 0.0893, 0.25, 0.7659], ["P", "4c", 0.2679, 0.25, 0.7331], ["O", "4c", 0.024, 0.25, 0.6604], ["O", "4c", 0.1748, 0.25, 0.6775], ["O", "4c", 0.3204, 0.25, 0.6082], ["O", "8d", 0.0916, 0.021, 0.8502], ["O", "8d", 0.2196, 0.5219, 0.3157]], "relaxed_in": "r²SCAN", "starting_structure": "a calculated one from the Materials Project"}, "values": {"sites": {"Cs1": {"Vzz_1e21_V_per_m2": 7.03, "asymmetry": 0.49, "isotope": "133Cs", "quadrupole_coupling_size_MHz": 0.583, "highest_NQR_line_MHz": 0.122}, "Cs2": {"Vzz_1e21_V_per_m2": 2.47, "asymmetry": 0.98, "isotope": "133Cs", "quadrupole_coupling_size_MHz": 0.205, "highest_NQR_line_MHz": 0.039}, "Cd": {"Vzz_1e21_V_per_m2": 6.31, "asymmetry": 0.14}, "P1": {"Vzz_1e21_V_per_m2": 7.41, "asymmetry": 0.27}, "P2": {"Vzz_1e21_V_per_m2": 5.66, "asymmetry": 0.01}, "O1": {"Vzz_1e21_V_per_m2": 7.6, "asymmetry": 0.14, "Vzz_axis": "towards a neighbouring P", "isotope": "17O", "quadrupole_coupling_size_MHz": 4.7, "highest_NQR_line_MHz": 1.4}, "O2": {"Vzz_1e21_V_per_m2": 11.9, "asymmetry": 0.52, "Vzz_axis": "at 26° to its shortest bond (to P)", "isotope": "17O", "quadrupole_coupling_size_MHz": 7.36, "highest_NQR_line_MHz": 2.11}, "O3": {"Vzz_1e21_V_per_m2": 9.41, "asymmetry": 0.31, "Vzz_axis": "towards a neighbouring P", "isotope": "17O", "quadrupole_coupling_size_MHz": 5.82, "highest_NQR_line_MHz": 1.71}, "O4": {"Vzz_1e21_V_per_m2": 8.62, "asymmetry": 0.38, "Vzz_axis": "towards a neighbouring P", "isotope": "17O", "quadrupole_coupling_size_MHz": 5.34, "highest_NQR_line_MHz": 1.56}, "O5": {"Vzz_1e21_V_per_m2": 8.78, "asymmetry": 0.41, "Vzz_axis": "towards a neighbouring P", "isotope": "17O", "quadrupole_coupling_size_MHz": 5.44, "highest_NQR_line_MHz": 1.58}}}, "ground_state": {"method": "r²SCAN", "program": "dft", "energy_above_hull_meV_per_atom": 0, "magnetic_order": "none"}, "notes_on_the_results": {"notes": ["By Löwdin's projections, O2's p orbital along the axis of Vzz holds 1.49 electrons, and the two across it 1.79 each on average; O3's p orbital along the axis of Vzz holds 1.58 electrons, and the two across it 1.79 each on average; O5's p orbital along the axis of Vzz holds 1.58 electrons, and the two across it 1.78 each on average. These counts move charge from anions to cations, so they compare only between sites with like neighbours, and to about 0.03 electron. In our tests such counts followed large changes of a gradient, but not always those of about 10%.", "Where the asymmetry is near 1, Vzz's sign and axis say little."]}, "run_times": {"this_property": ["r²SCAN single point with electric field gradients (48 atoms, 48 k-points): 28 s on 16 vCPUs (Intel Xeon).", "r²SCAN single point (48 atoms, 48 k-points): 38 s on 16 vCPUs (AMD EPYC).", "Together these used 18 vCPU-minutes."]}}